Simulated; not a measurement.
{"formula": "LaHfNbO6", "space_group": "P-31c", "property": "lattice thermal conductivity", "of": {"temperature_K": 600}, "method": {"name": "the phonons' Boltzmann equation with three-phonon, four-phonon and isotope scattering, and wave-like tunnelling between branches, on forces from r²SCAN", "program": "The DFT code, phono3py 4.13 and FourPhonon 1.3, with our own scripts for the force constants", "known_error": "In our test of r²SCAN near 300 K on 7 crystals with such strongly damped phonons, it was typically a factor of 1.4 from the measured value, and mostly too low."}, "notes": ["The crystal is taken as perfectly ordered, and any mixing of its elements on one kind of site, as in a solid solution, would usually lower the conductivity, and greatly if their masses differ widely.", "The conductivity is a mean over directions, for the perfect lattice as it is at 0 K, whether or not that survives to this temperature.", "The force constants were fitted to the forces in 78 randomly displaced supercells, with Born charges found by perturbation theory with r²SCAN.", "The strongest bonds set the cubic forces' share, which says little of a loosely held atom.", "The carriers' medians are weighted by the heat that each mode carries, and that of the free path needn't be the product of the other two. These medians follow whichever modes still carry the heat, so more scattering can raise them.", "Branches are counted from the lowest at each wavevector.", "The phonons' mesh has 405 wavevectors, and a listed mode's share of the heat is that of all its equivalent wavevectors together. The modes nearest Γ also stand for the longer waves that the mesh misses, so their shares, and those of the lowest frequencies, depend on the mesh.", "Tunnelling between branches is in the conductivity, and is left out of the shares of the heat and of the medians.", "Wavevectors q are in the reciprocal axes of the conventional cell.", "The values leave out spin–orbit coupling.", "The remaining notes are on the crystal's structure and ground state.", "In a wide-gap oxide of Ti, V, Nb, Ta, Mo or W, the gap in r²SCAN is typically 0 to 15% below the measured edge of absorption, by our tests."], "caution": "Some of these results are doubtful; see the notes after them.", "structure": {"cell": {"a": 5.392, "c": 10.233}, "sites": [["La", "2b", 0, 0, 0], ["Hf", "2c", "1/3", "2/3", 0.25], ["Nb", "2d", "2/3", "1/3", 0.25], ["O", "12i", 0.0117, 0.3742, 0.6424]], "relaxed_in": "r²SCAN", "starting_structure": "a calculated one from the Alexandria database"}, "values": {"conductivity_W_per_m_K": 2.0, "conductivity_by_axis_W_per_m_K": {"a": 2.2, "b": 2.2, "c": 1.7}, "isotopically_pure_conductivity_W_per_m_K": 2.0, "conductivity_in_100_nm_grains_W_per_m_K": 1.8, "conductivity_by_axis_within_one_100_nm_grain_W_per_m_K": {"a": 2.0, "b": 2.0, "c": 1.5}, "frequency_below_which_heat_is_carried_in_100_nm_grains_cm-1": {"50%": 57, "90%": 242}, "percent_of_heat_by_the_lowest_three_branches_in_100_nm_grains": 58, "lattice_thermal_diffusivity_mm2_per_s": 0.75, "isochoric_heat_capacity_MJ_per_m3_K": 2.7, "heat_carriers": {"median_free_path_nm": 6.4, "median_speed_km_per_s": 2.4, "median_lifetime_ps": 2.5, "percent_of_heat_capacity_that_carries_half_the_heat": 1.2}, "frequency_below_which_heat_is_carried_cm-1": {"50%": 51, "90%": 198}, "percent_of_heat_by_frequency_cm-1": {"0 to 50": 43, "50 to 100": 35, "100 to 150": 8, "150 to 200": 5, "200 to 250": 2, "250 to 300": 3, "300 to 350": 1, "over 350": 4}, "percent_of_heat_by_branch": {"1": 24, "2": 21, "3": 18, "4": 4, "5": 3, "6": 3, "7 to 54": 28}, "modes_that_carry_the_most_heat": [{"branch": 3, "at": "q = (1/9, 0, 0)", "equivalent_wavevectors": 6, "frequency_cm-1": 51, "speed_km_per_s": 6.2, "lifetime_ps": 5.8, "percent_of_heat": 7.4}, {"branch": 1, "at": "q = (1/9, 0, 1/5)", "equivalent_wavevectors": 12, "frequency_cm-1": 28, "speed_km_per_s": 2.7, "lifetime_ps": 17, "percent_of_heat": 6.1}, {"branch": 2, "at": "q = (1/9, 0, 1/5)", "equivalent_wavevectors": 12, "frequency_cm-1": 29, "speed_km_per_s": 3.3, "lifetime_ps": 9.9, "percent_of_heat": 5.4}, {"branch": 3, "at": "q = (0, 0, 1/5)", "equivalent_wavevectors": 2, "frequency_cm-1": 31, "speed_km_per_s": 4.5, "lifetime_ps": 19, "percent_of_heat": 3.6}, {"branch": 3, "at": "q = (1/9, 0, 1/5)", "equivalent_wavevectors": 12, "frequency_cm-1": 57, "speed_km_per_s": 5.1, "lifetime_ps": 2.3, "percent_of_heat": 3.4}, {"branch": 2, "at": "q = (1/9, 0, 0)", "equivalent_wavevectors": 6, "frequency_cm-1": 28, "speed_km_per_s": 3.4, "lifetime_ps": 8.3, "percent_of_heat": 3.0}, {"branch": 1, "at": "q = (1/9, 0, 0)", "equivalent_wavevectors": 6, "frequency_cm-1": 19, "speed_km_per_s": 2.1, "lifetime_ps": 18, "percent_of_heat": 2.6}, {"branch": 2, "at": "q = (1/9, 0, 2/5)", "equivalent_wavevectors": 12, "frequency_cm-1": 44, "speed_km_per_s": 3.0, "lifetime_ps": 4.6, "percent_of_heat": 1.7}], "heat_capacity_weighted_anharmonic_linewidth_percent_of_frequency": 6.6, "cubic_forces_at_classical_thermal_displacements_percent_of_harmonic": 21, "four_phonon_percent_of_heat_carrying_phonons_scattering": 10, "tunnelling_percent_of_conductivity": 30}, "ground_state": {"method": "r²SCAN", "program": "dft", "energy_above_hull_meV_per_atom": 69, "magnetic_order": "none"}, "notes_on_the_results": {"notes": ["The conductivity would be 8% higher without four-phonon scattering, and unchanged in the relaxation-time approximation.", "Our own correction for the longest sound waves, which phono3py's mesh samples poorly, gives 9% of the conductivity.", "The grains' walls are taken to scatter every phonon. The conductivity in grains includes 0.60 W/(m K) of tunnelling, which was calculated again with the walls' scattering added to the modes' widths. The values by axis within one grain include tunnelling.", "Tunnelling isn't calculated again for the mean values without four-phonon scattering and with one isotope of each element, but is held at 0.60 W/(m K).", "By the fitted force constants, the lowest optical mode at Γ is 71 cm⁻¹, moving the atoms mostly along c, with 83% of its kinetic energy on Hf and 16% on Nb; and the lowest mode of the waves that double the cell, at M, is 11 cm⁻¹, with 58% of its kinetic energy on La, 22% on Hf and 11% on Nb. Under 40 cm⁻¹ the fit can be off by tens of cm⁻¹, and can hide a weak instability. A mode can be low because its atoms are heavy, so these shares needn't show which atom is held most loosely.", "At 600 K its phonons are strongly damped. Heat then also shifts their frequencies, which is left out, and can change the value by a third or more.", "A separate calculation of its harmonic spectrum, by frozen waves, found no imaginary mode at its own wavevectors."]}, "run_times": {"this_property": ["Drawing of randomly displaced supercells: 1 s on 4 vCPUs (AMD EPYC).", "r²SCAN single point, 76 runs: from 8 s (54 atoms, 2×2×2 k-mesh) to 47 s (90 atoms, 2×2×2 k-mesh) on 16 vCPUs, summing to 22 min.", "r²SCAN single point, 6 runs (54 atoms, 6 k-points): 38 to 55 s each on 4 vCPUs (Intel Xeon), summing to 4.7 min.", "r²SCAN DFPT permittivity and Born charges with their ground state (18 atoms, 48 k-points, further k-points of its own for the field's response): 14 s on 16 vCPUs (Intel Xeon).", "phono3py and FourPhonon, phonon Boltzmann transport with three-phonon scattering and randomly sampled four-phonon processes, after a fit of force constants to given forces (18 atoms, 405 three-phonon q-points): 3.4 min on 16 vCPUs (AMD EPYC).", "Together these used 7.1 vCPU-hours."]}}